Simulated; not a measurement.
{"formula": "Cs3K2NpF9", "space_group": "P-3m1", "property": "electric field gradients and quadrupole couplings", "method": {"name": "r²SCAN+U (U = 1 eV on Np)", "program": "dft", "known_error": "In our tests on 74 crystals, none a known magnet or with a U, 83 quadrupole couplings lay typically 10% from the measured ones, but small ones can be far off, and in four salts with nearly degenerate d orbitals Fe's Mössbauer splittings were mostly 1.6 to 3 times too large."}, "notes": ["The gradients are for atoms at rest. Vzz is the tensor's principal value of largest size. A coupling is the size of eQVzz/h, for the isotope's tabulated quadrupole moment Q (Stone, IAEA, INDC(NDS)-0833, 2021). A site's number counts its element's sites in the structure's order.", "Spin–orbit coupling is left out, which can move the gradients at and beside Np. In our tests it moved some heavy elements' by next to nothing, and Bi's in Bi₂Se₃ by over half.", "The gradients are those of the magnetic state, whose order, uneven filling of the orbitals or slight distortion can give a site a gradient or an asymmetry that the structure's symmetry forbids. Where it makes a site's atoms differ, the largest is given. An NQR line leaves out the hyperfine field of that order, which would split it.", "The remaining notes are on the crystal's structure and ground state.", "The ground state's moments on neptunium are the spins alone, without the orbital moments that spin–orbit coupling brings. The real moments on neptunium, and their order, may be quite different, or they may vanish.", "With spin–orbit coupling a gap in r²SCAN+U is usually too narrow, so it needn't be nearer the real one than the gap without.", "r²SCAN+U can choose the wrong magnetic order, or give one to a crystal that really has none."], "caution": "The crystal's structure or ground state is in some doubt; see the notes after the results.", "structure": {"cell": {"a": 6.808, "c": 8.616}, "sites": [["Cs", "1a", 0, 0, 0], ["Cs", "2d", "1/3", "2/3", 0.2434], ["K", "2d", "1/3", "2/3", 0.8172], ["Np", "1b", 0, 0, 0.5], ["F", "3e", 0.5, 0, 0], ["F", "6i", 0.1471, 0.8529, 0.6509]], "relaxed_in": "r²SCAN+U (U = 1 eV on Np)", "starting_structure": "a calculated one from the Alexandria database"}, "values": {"sites": {"Cs1": {"Vzz_1e21_V_per_m2": 6.7, "asymmetry": 0.0, "isotope": "133Cs", "quadrupole_coupling_size_MHz": 0.555, "highest_NQR_line_MHz": 0.119}, "Cs2": {"Vzz_1e21_V_per_m2": -4.82, "asymmetry": 0.0, "isotope": "133Cs", "quadrupole_coupling_size_MHz": 0.4, "highest_NQR_line_MHz": 0.086}, "K": {"Vzz_1e21_V_per_m2": -0.49, "asymmetry": 0.0, "Vzz_axis": "along c", "isotope": "39K", "quadrupole_coupling_size_MHz": 0.71, "highest_NQR_line_MHz": 0.355}, "Np": {"Vzz_1e21_V_per_m2": null}, "F1": {"Vzz_1e21_V_per_m2": -1.65, "asymmetry": 0.74}, "F2": {"Vzz_1e21_V_per_m2": 2.38, "asymmetry": 0.04}}}, "ground_state": {"method": "r²SCAN+U", "program": "dft", "energy_above_hull_meV_per_atom": 35, "magnetic_order": "ferromagnetic", "kind_of_order_is_decided_in_this_method": false}, "notes_on_the_results": {"notes": ["In 10²¹ V/m², Vzz comes out as −16.7 (asymmetry 0.00) at Np. That isn't given as a value, since the f shell may be partly filled, and this calculation can't be relied on for which of its orbitals are filled.", "The remaining notes are on the crystal's structure and ground state.", "The magnetic order is undecided, since the lowest states are too close to rank with confidence.", "The electrons with a U may settle in several states, and this is the lowest that a search found in this cell."]}, "run_times": {"this_property": ["r²SCAN+U single point with electric field gradients (15 atoms, 144 k-points, spin-polarised): 17 s on 16 vCPUs (Intel Xeon)."]}}